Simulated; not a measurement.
{"formula": "SmAsSe", "space_group": "P4/nmm", "property": "Seebeck coefficient against doping and temperature", "of": {"carriers": "electrons"}, "method": {"name": "Boltzmann equation at a constant relaxation time, on HSE06's bands without spin–orbit coupling, as our own script fitted them to its levels and r²SCAN's", "program": "Our DFT code and BoltzTraP2 26.3.1", "known_error": "In our tests on five undoped semimetals at 300 K, it had the wrong sign in two, and missed the measured coefficients by 8 to 79 μV/K, while it gave another, Fe₂VAl, a false gap of about 1 eV. In later tests with our DFT code on ScAs and WSi₂, whose bands overlap by over 1 eV, it had the right signs, and missed their small coefficients by up to 7 μV/K. Our only test on a doped crystal whose bands overlap by over 0.1 eV in r²SCAN was Cu₃SbSe₄, which is really a semiconductor, and there it missed measured coefficients by up to 370 μV/K. Those tests were with spin–orbit coupling."}, "notes": ["BoltzTraP2 interpolated the bands from 665 k-points that symmetry leaves distinct, and misses further points near the edges by about 40 meV.", "Each mass is that of one parabolic band with as many electrons and the same conductivity or Seebeck coefficient. Those are of the electrons alone, and count the undoped crystal's own among them.", "While one sign of carrier conducts, the coefficient depends on how the relaxation time changes with energy, and not on its length. The second set of values has scattering in proportion to the density of states, which in doped crystals missed measurements by more, nearly always falling short, and sometimes had the wrong sign. Among undoped semimetals it had the measured sign in CoSi, NbP, NbAs, TaAs and ScAs, but on r²SCAN's bands not in Fe₂VAl.", "Doping only moves the Fermi level in the static crystal's bands, which is crude at 10²¹ per cm³. Phonon drag and polarons are left out, and whether the crystal can be so doped or so heated isn't calculated.", "The remaining notes are on the crystal's structure and ground state.", "A real form can lie above another if it is made at high pressure or temperature. DFT can also misrank two forms, as r²SCAN puts rutile above anatase, and hcp Co above bcc.", "Sm is calculated as trivalent, with its 4f electrons held in the core, so their moment and levels are left out. Its PAW file is pslibrary's, regenerated with an added f projector that was set by agreement with VASP.", "Sm's empty 4f level may really lie below the conduction band, and narrow the gap."], "caution": "Some of these results are doubtful; see the notes after them.", "values": {"seebeck_coefficient_microvolt_per_K": null}, "structure": {"origin_choice": 2, "cell": {"a": 3.957, "c": 8.933}, "sites": [["Sm", "2c", 0.25, 0.25, 0.278], ["As", "2a", 0.75, 0.25, 0], ["Se", "2c", 0.25, 0.25, 0.625]], "relaxed_in": "r²SCAN", "starting_structure": "a calculated one from the Materials Project"}, "ground_state": {"method": "r²SCAN", "program": "our DFT code", "energy_above_hull_meV_per_atom": 35, "magnetic_order_without_4f_moments": "none"}, "notes_on_the_results": {"notes": ["The interpolation misses further points near the edges by about 40 meV, which is more than our check allows. So the figures are only a guide, and aren't counted as this crystal's values.", "The bands are r²SCAN's, corrected by a fit to HSE06's own levels at 103 k-points. Near the edges the fit misses a point that is left out of it by about 21 meV, on average.", "The bands have an overlap of 0.29 eV, against an overlap of 0.29 eV in r²SCAN. A narrow gap or an overlap can change much with the method, and these results with it. The 4f electrons of Sm are held in the core. That leaves out their moments, which would scatter the carriers, and their levels, which may lie in the gap and trap them.", "Within 0.3 eV of their bottom, the conduction bands have minima at a point near k = (0.46, 0, 0.02) (4 valleys) and at a point near k = (0.35, 0.08, 0.02) (8 valleys, 0.18 eV higher). Here k is in the reciprocal axes of the conventional cell. Near the valence band's top the fit misses one of HSE06's own levels by 26 meV. Valleys with a barrier of under 15 meV between them count as one.", "These bands leave out spin–orbit coupling, which our DFT code can't give with the PAW files that we made to hold 4f in the core. It would change the coefficient wherever it splits or moves a band's edge. In VASP's r²SCAN, the bands have an overlap of 0.28 eV with it, and an overlap of 0.31 eV without.", "If the real crystal has a gap, even HSE06 may leave it too narrow or closed, since the structure was relaxed without one, which can move the bonds that set it.", "The undoped crystal's own electrons and holes change the coefficient by 10 μV/K or more up to 10²⁰ per cm³ at 300 K, up to 10²⁰ at 600 K and up to 10²¹ at 900 K, and the second set's often at heavier doping and lower temperature too. Those values, of which some even have their sign reversed, hang on the overlap, and on giving electrons and holes the same relaxation time.", "The undoped values hang on the overlap, and the coefficient above all on the assumption that electrons and holes have the same relaxation time. At 600 and 900 K the two sets disagree even in its sign, so the bands alone don't settle it.", "The values without an axis are for grains of all orientations side by side. It can conduct under 5% as well along c as it does at best, so the coefficient there is of little use, and a few carriers of the other sign can set it.", "The highest power factor is sought among the dopings of 10¹⁷ to 10²¹ per cm³ that give the coefficient the carriers' own sign, and leave the Fermi level within 0.5 eV of the overlap. At 300, 600 and 900 K its coefficient is under 100 μV/K in size, so the carriers' own conduction of heat would leave a poor thermoelectric.", "The remaining notes are on the crystal's structure and ground state.", "The crystal lies 35 meV per atom above another structure of this formula, one from the Materials Project in space group Pnma."]}, "run_times": {"this_property": ["Our DFT code, r²SCAN single point with band energies, 8 runs (6 atoms, 128 k-points): from 7 s (bands at 15 k-points) to 19 s (bands at 259 k-points) on 4 vCPUs (AMD EPYC), summing to 91 s.", "Gaussian-process model of a hybrid's correction to the bands, 5 runs: 2 to 3 s each on 4 vCPUs (AMD EPYC), summing to 12 s.", "Our DFT code, HSE06 single point with band energies, 4 runs (6 atoms, 64 k-points, light settings): from 2.1 min (bands at 20 k-points) to 3.5 min (bands at 28 k-points) on 16 vCPUs (AMD EPYC), summing to 11 min.", "BoltzTraP2, band interpolation and Boltzmann transport (6 atoms, 6 bands, 665 irreducible k-points): 25 s on 4 vCPUs (AMD EPYC).", "BoltzTraP2, band interpolation and search for valleys (6 atoms, 6 bands, 665 irreducible k-points): 21 s on 4 vCPUs (AMD EPYC).", "Together these used 3.0 vCPU-hours."]}}